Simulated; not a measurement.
{"molecule": "Ru(dmpd)2", "what": "How bis(2,4-dimethylpentadienyl)ruthenium ionises, takes up an electron and breaks into ions, in the gas", "formula": "C14H22Ru", "ligands": {"dmpd": "2,4-dimethylpentadienyl"}, "about": "Each species is calculated as one molecule in vacuum, in its lowest form found. Molecules are chosen to fill series, and some have never been made.", "series": ["The ions of Ru(dmpd)X, in the gas", "The ions of RuX2, in the gas", "The ions of RuCp₂₋ₙ(dmpd)ₙ, in the gas", "The ions of Ru(MeCp)₂₋ₙ(dmpd)ₙ, in the gas", "The ions of Ru(EtCp)₂₋ₙ(dmpd)ₙ, in the gas", "Ions by the loss of X from Ru(dmpd)X, in the gas", "Ions by the loss of dmpd from Ru(dmpd)X, in the gas", "Ions by the loss of X from RuX2, in the gas"], "method": {"program": "PySCF 2.15.1, with density fitting. Our own code converges most of its orbitals, by direct minimisation, moves the atoms, and does some of its sums in a faster order.", "structures": "Relaxed in ωB97X-D3(BJ) and def2-TZVP (def2-SVP on C and H past 12 atoms), with core potentials beyond Kr, and with diffuse s and p functions for an anion. Differences of its forces gave the harmonic vibrations. Hirshfeld's charges and spins rest on spherical, spin-restricted Hartree–Fock atoms in their ground configurations, with fractional fillings.", "search": "A neutral's shapes, conformers and spins were searched with the learned potential OrbMol-v2, and then with DFT. Each ion was relaxed in its likely spins, first in def2-SVP, from the neutral's structure, from forms that the potential proposed and, with up to 8 atoms, from stretched and bent ones. It's the lowest form that any start reached, even if its bonds changed. Other isomers weren't searched for, and may lie lower.", "energies": "Differences of single points on those structures, with all electrons and scalar relativity (X2C), in x2c-TZVPPall with diffuse s, p and d functions (on H, x2c-TZVPall with a diffuse s). Each electronic state is the lowest found in ωB97X-D3(BJ), and the other methods start from it. Open shells are unrestricted, and so is a singlet where that was found to lower it. The main method is ωB97M-V, whose VV10 term is added after convergence, and B2GP-PLYP is a double hybrid. Each species has the spin that is lowest in ωB97M-V, unless all three other functionals put another lower. PBE0, and r²SCAN more so, tend to spread a hole or an extra electron too widely, which makes such ions too stable. An anion counts only if it holds its electron, in ωB97M-V and at its own structure, since the energy of one that doesn't depends on the basis.", "shared_terms": "Every method's value includes the same spin–orbit shift, from two-component X2C with Boettger's screening, in a split-valence basis, with 30% exact and 70% non-collinear Slater exchange, whose spin part is scaled where a transition metal's spin would otherwise change. In tests that scaling itself lowered a state by up to 0.14 eV (2% of an ionisation energy), and which states had it isn't recorded. The shift can also miss much of a degenerate level's lowering, which matters most in small radicals of heavy metals. Adiabatic values and thresholds are for 0 K, with the same unscaled zero-point energies. Vertical ones have none. An affinity is positive where the anion lies below the neutral.", "neutrals_whose_search_was_refined_in_PBE0-D3(BJ)_in_dft": ["Ru(dmpd)2", "Ru(dmpd)", "dmpd"]}, "checks_against_measurements": ["On 24 measured vertical ionisation energies of transition metals' compounds (d⁰ and d¹⁰ halides and oxides, metallocenes and two carbonyls), ωB97M-V is off by a mean of 0.22 eV (2.3%), which passes the limit of 5% that was set beforehand, as do its trends. It had no case like this one, so this counts as unchecked.", "On 23 measured adiabatic ionisation energies of transition metals' compounds (small oxides, carbonyls, Cp compounds and three monofluorides), ωB97M-V is off by a mean of 0.22 eV (2.9%), which passes the limit of 5% that was set beforehand, as do its trends. It had no case like this one, so this counts as unchecked.", "On 36 measured adiabatic electron affinities of transition metals' compounds (mostly oxides and carbonyls, with only two halides), ωB97M-V is off by a mean of 0.20 eV (9.8%), which passes the limit of 12% that was set beforehand, as do its trends. It had no case like this one, so this counts as unchecked.", "On 14 measured vertical detachment energies (two thirds of them of metal halides' closed-shell anions), ωB97M-V is off by a mean of 0.13 eV (2.7%), but that is too few to judge. It gave no value for 1 more. Its mean signed error is -2.0%, and its largest is 0.22 eV. Its differences between related molecules are 17% off, and 5 of the 5 that are clearly not zero have the right sign. The other methods' mean errors are PBE0-D3(BJ) 11.1% on 14, r²SCAN-D4 15.0% on 14, B2GP-PLYP-D3(BJ) 5.4% on 14, CCSD(T) 1.2% on 14.", "On 16 measured thresholds of dissociative ionisation (of halomethanes, three hydrides and three carbonyls), ωB97M-V is off by a mean of 0.25 eV (2.1%), which passes the limit of 3% that was set beforehand, as do its trends. It had no case like this one, so this counts as unchecked.", "Vertical affinities and the other thresholds have no check of their own."], "check_of_the_search": "120 of these molecules, of up to 25 atoms, were drawn at random and calculated again from other starts, with twice the search. Of 63 main-group ones, 59 kept their ionisation energies and adiabatic affinity within 0.05 eV (about 0.5% of an ionisation energy), and in 1 a value changed by over 0.2 eV or only one search found the ion. Of 57 with a transition metal, 54 kept their ionisation energies and adiabatic affinity within 0.05 eV (about 0.5% of an ionisation energy), and in none a value changed by over 0.2 eV or only one search found the ion.", "check_in_a_second_code": "Psi4 1.11 repeated ωB97M-V's single points for 56 small molecules drawn at random, from its own first guess and with no search for the electronic state. Of 99 adiabatic ionisation energies and affinities, 88 agree within 0.02 eV (about 0.2% of an ionisation energy, or 1% of an affinity), and 9 differ by over 0.1 eV. In 8 of those Psi4's total energies are the higher, as they would be if it stopped in a higher state. The median difference is 0.3 meV. ", "doubts": ["Some of these results are doubtful; see the notes after them."], "ionisation": {"vertical_ionisation_energy": {"eV": {"ωB97M-V": 7.07, "PBE0-D3(BJ)": 6.92, "r²SCAN-D4": 6.87, "B2GP-PLYP-D3(BJ)": 7.16}, "agreement": "They agree on its sign, and span 0.29 eV (4% of ωB97M-V's).", "of_which_eV": {"spin–orbit": 0.0}}, "adiabatic_ionisation_energy": {"eV": {"ωB97M-V": 6.43, "PBE0-D3(BJ)": 6.38, "r²SCAN-D4": 6.37, "B2GP-PLYP-D3(BJ)": 6.63}, "agreement": "They agree on its sign, and span 0.26 eV (4% of ωB97M-V's).", "of_which_eV": {"zero-point": 0.0, "spin–orbit": 0.0}}, "the_ion's_relaxation_from_the_neutral's_structure_in_ωB97M-V_eV": -0.64, "the_orbital_that_is_emptied_in_ωB97M-V": {"percent_on": {"Ru 4d": 82, "C 2p": 11}, "rms_radius_Å": 1.4, "without_that_electron_it_is_a": "doublet"}}, "attachment": {"adiabatic_electron_affinity": {"the_ion_is": "rearranged", "eV": {"ωB97M-V": -0.25, "PBE0-D3(BJ)": -0.22, "r²SCAN-D4": -0.11, "B2GP-PLYP-D3(BJ)": -0.38}, "agreement": "They agree on its sign, and span 0.27 eV (108% of ωB97M-V's).", "of_which_eV": {"zero-point": 0.18, "spin–orbit": 0.0}}, "anion's_vertical_detachment_energy": {"the_ion_is": "rearranged", "eV": {"ωB97M-V": 1.2, "PBE0-D3(BJ)": 1.23, "r²SCAN-D4": 1.27, "B2GP-PLYP-D3(BJ)": 1.26}, "agreement": "They agree on its sign, and span 0.07 eV (6% of ωB97M-V's).", "of_which_eV": {"spin–orbit": -0.01}}, "the_extra_electron's_orbital_in_the_relaxed_anion_in_ωB97M-V": {"percent_on": {"Ru 4d": 50, "C 2p": 35, "Ru 5s": 8}, "rms_radius_Å": 1.9, "without_that_electron_it_is_a": "singlet"}, "notes": ["At the neutral's structure, Ru(dmpd)2⁻ isn't bound in these calculations, so no vertical affinity is given.", "Ru(dmpd)2⁻ has 1 stretched or broken Ru–C bond (3.96 Å).", "A spectrum is unlikely to show the adiabatic value, since that form is so unlike the neutral, and a barrier may lie between them.", "In the search's def2-SVP, the lowest form with the neutral's bonds is a doublet 0.2 eV higher, which may not be a minimum.", "In ωB97M-V the anion lies above the neutral and a free electron, so it's at best metastable."]}, "breaking": {"a_threshold_is": "The least energy that an electron has to bring, for two parts at rest in their lowest forms. An ion can appear later than that, since no barrier or rate of breaking is calculated, and attachment happens only at the molecule's resonances, which aren't calculated either. A negative threshold means that the step gives out energy. To break a bond into neutrals or an ion pair, an electron usually has to excite the molecule first, which can take several eV more than the energy given. Only the breaks that are listed were calculated, and another, such as one within a ligand or the loss of H2 or HX, may need less.", "breaks": [{"parts": [{"species": "Ru(dmpd)", "name": "(2,4-dimethylpentadienyl)ruthenium", "spins": {"Ru(dmpd)": "doublet", "Ru(dmpd)⁺": "singlet", "Ru(dmpd)⁻": "triplet"}, "in_ωB97M-V_eV": {"adiabatic ionisation energy": 5.59, "adiabatic electron affinity": 0.48}}, {"species": "dmpd", "name": "2,4-dimethylpentadienyl radical", "spins": {"dmpd": "doublet"}, "notes": ["Its ions weren't calculated here."]}], "thresholds": [{"bond dissociation energy at 0 K": "Ru(dmpd)2 → Ru(dmpd) + dmpd", "eV": {"ωB97M-V": 4.73, "PBE0-D3(BJ)": 4.59, "r²SCAN-D4": 4.57, "B2GP-PLYP-D3(BJ)": 5.3}, "agreement": "They agree on its sign, and span 0.73 eV (15% of ωB97M-V's).", "of_which_eV": {"zero-point": -0.22, "spin–orbit": -0.02}}, {"dissociative ionisation": "e⁻ + Ru(dmpd)2 → Ru(dmpd)⁺ + dmpd + 2 e⁻", "eV": {"ωB97M-V": 10.32, "PBE0-D3(BJ)": 10.14, "r²SCAN-D4": 10.12, "B2GP-PLYP-D3(BJ)": 10.75}, "agreement": "They agree on its sign, and span 0.63 eV (6% of ωB97M-V's).", "of_which_eV": {"zero-point": -0.15, "spin–orbit": 0.0}, "dissociation_energy_of_Ru(dmpd)2⁺_into_these_in_ωB97M-V_eV": 3.89}, {"dissociative attachment": "e⁻ + Ru(dmpd)2 → Ru(dmpd)⁻ + dmpd", "eV": {"ωB97M-V": 4.25, "PBE0-D3(BJ)": 4.02, "r²SCAN-D4": 3.86, "B2GP-PLYP-D3(BJ)": 4.68}, "agreement": "They agree on its sign, and span 0.82 eV (19% of ωB97M-V's).", "of_which_eV": {"zero-point": -0.29, "spin–orbit": -0.01}, "dissociation_energy_of_Ru(dmpd)2⁻_into_these_in_ωB97M-V_eV": 4.0}]}], "notes": ["Some or all of the channels that give an ion of dmpd are missing here, and they may need much less than those given."]}, "structures": [{"species": "Ru(dmpd)2", "spin": "singlet", "in_ωB97X-D3(BJ)": {"parts": [{"part": "Ru", "count": 1, "Hirshfeld_charge_e": 0.38}, {"part": "dmpd", "count": 2, "distances_Å": {"Ru–C": [2.15, 2.155, 2.174, 2.18, 2.199]}, "Hirshfeld_charge_e": -0.19}], "angles_degrees": {"dmpd–Ru–dmpd": [169]}, "zero_point_energy_eV": 8.874, "atoms_Å": "Ru 0.000 0.000 0.000; C -0.187 1.804 -1.199; C 0.256 2.132 0.117; C 1.582 2.821 0.350; C -0.508 1.728 1.261; C -1.593 0.802 1.254; C -2.040 0.257 2.593; C -2.140 0.250 0.048; H 0.536 1.996 -1.998; H -1.219 1.980 -1.500; H 2.290 2.573 -0.453; H 1.446 3.916 0.343; H 2.032 2.537 1.313; H -0.086 1.969 2.243; H -2.425 -0.766 2.490; H -2.861 0.883 2.980; H -1.231 0.257 3.340; H -2.470 0.885 -0.771; H -2.782 -0.624 0.201; C 0.260 -1.395 -1.622; C 1.540 -0.835 -1.298; C 2.318 -0.089 -2.360; C 2.052 -0.788 0.033; C 1.338 -1.161 1.219; C 1.886 -0.708 2.554; C 0.097 -1.859 1.124; H -0.108 -1.135 -2.620; H -0.019 -2.400 -1.312; H 1.646 0.293 -3.141; H 3.025 -0.783 -2.843; H 2.895 0.753 -1.948; H 2.973 -0.212 0.175; H 1.065 -0.528 3.264; H 2.480 0.213 2.466; H 2.529 -1.493 2.986; H -0.006 -2.727 0.474; H -0.461 -1.951 2.062"}}, {"species": "Ru(dmpd)2⁺", "spin": "doublet", "⟨S²⟩_in_ωB97M-V": 0.75, "starts_relaxed": {"by the learned potential": 28, "by DFT": 3}, "in_ωB97X-D3(BJ)": {"parts": [{"part": "Ru", "count": 1, "Hirshfeld_charge_e": 0.48, "Hirshfeld_spin": 0.77}, {"part": "dmpd", "count": 2, "distances_Å": {"Ru–C": [2.192, 2.192, 2.206, 2.211, 2.256]}, "Hirshfeld_charge_e": 0.26, "Hirshfeld_spin": 0.11}], "angles_degrees": {"dmpd–Ru–dmpd": [166]}, "zero_point_energy_eV": 8.874, "atoms_Å": "Ru 0.000 0.000 0.000; C 0.603 -0.969 1.871; C 0.636 0.424 2.123; C 1.909 1.067 2.613; C -0.437 1.285 1.739; C -1.672 0.977 1.068; C -2.471 2.141 0.532; C -2.041 -0.339 0.724; H -0.270 -1.578 2.102; H 1.554 -1.503 1.962; H 2.012 2.109 2.284; H 1.897 1.058 3.715; H 2.791 0.495 2.293; H -0.219 2.354 1.823; H -3.271 2.375 1.253; H -2.952 1.882 -0.422; H -1.862 3.044 0.393; H -1.917 -1.178 1.408; H -2.874 -0.450 0.025; C -0.321 -1.268 -1.759; C 1.020 -1.420 -1.354; C 1.526 -2.783 -0.945; C 1.886 -0.298 -1.105; C 1.605 1.101 -1.141; C 2.658 2.042 -0.611; C 0.319 1.597 -1.467; H -0.623 -0.551 -2.522; H -0.956 -2.157 -1.703; H 0.708 -3.408 -0.560; H 2.322 -2.729 -0.190; H 1.935 -3.285 -1.837; H 2.855 -0.560 -0.670; H 3.232 2.432 -1.467; H 2.202 2.904 -0.104; H 3.363 1.548 0.071; H -0.242 1.231 -2.326; H 0.127 2.647 -1.226"}}, {"species": "Ru(dmpd)2⁻", "spin": "doublet", "⟨S²⟩_in_ωB97M-V": 0.76, "spins_relaxed": ["doublet", "quartet"], "starts_relaxed": {"by the learned potential": 28, "by DFT": 4}, "in_ωB97X-D3(BJ)": {"parts": [{"part": "Ru", "count": 1, "Hirshfeld_charge_e": 0.33, "Hirshfeld_spin": 0.75}, {"part": "dmpd", "count": 1, "distances_Å": {"Ru–C": [2.07, 2.141, 2.151, 3.068, 3.955]}, "Hirshfeld_charge_e": -0.64, "Hirshfeld_spin": 0.13}, {"part": "dmpd", "count": 1, "distances_Å": {"Ru–C": [2.164, 2.169, 2.182, 2.185, 2.263]}, "Hirshfeld_charge_e": -0.69, "Hirshfeld_spin": 0.13}], "angles_degrees": {"dmpd–Ru–dmpd": [163]}, "zero_point_energy_eV": 8.695, "atoms_Å": "Ru 0.000 0.000 0.000; C -0.657 -0.929 1.814; C -0.101 0.384 2.031; C 1.147 0.593 2.860; C -0.744 1.493 1.358; C -2.204 1.727 1.253; C -2.608 2.642 0.118; C -3.139 1.212 2.079; H -1.742 -1.071 1.778; H -0.115 -1.779 2.252; H 1.734 1.446 2.483; H 0.890 0.802 3.917; H 1.788 -0.302 2.840; H -0.175 2.437 1.366; H -2.041 3.588 0.169; H -3.684 2.880 0.140; H -2.354 2.171 -0.845; H -2.862 0.568 2.918; H -4.206 1.403 1.915; C 0.463 -1.702 -1.286; C 1.632 -1.315 -0.536; C 2.281 -2.321 0.394; C 2.188 0.002 -0.576; C 1.498 1.156 -1.059; C 2.016 2.515 -0.629; C 0.311 1.079 -1.874; H 0.376 -1.442 -2.344; H 0.083 -2.706 -1.056; H 1.513 -2.978 0.831; H 2.823 -1.833 1.220; H 2.995 -2.959 -0.158; H 3.048 0.188 0.081; H 2.689 2.938 -1.398; H 1.176 3.215 -0.502; H 2.568 2.467 0.323; H 0.281 0.408 -2.737; H -0.171 2.047 -2.070"}}], "notes_on_the_results": {"doubts": ["In the reference determinant of B2GP-PLYP-D3(BJ), dmpd is a mixture of spins (⟨S²⟩ is 0.94, against 0.75 for a pure doublet), which makes B2GP-PLYP-D3(BJ) less sure."]}, "run_times": ["ωB97X-D3(BJ) relaxations of a neutral species, with its vibrations, and its single points in four functionals and with spin–orbit coupling, and its ions at that structure, its Hartree–Fock orbitals and its dipole in small fields, in PySCF (37 atoms): 2,121 s on 32 vCPUs (AMD EPYC).", "search over the ions' shapes, conformers and spins, with the learned potential OrbMol-v2, 2 runs (19 to 37 atoms): 153 to 611 s each on 4 vCPUs (AMD EPYC).", "ωB97X-D3(BJ) relaxations of a cation, with its vibrations, and its single points in four functionals and with spin–orbit coupling, in PySCF (37 atoms): 3,898 s on 32 vCPUs (AMD EPYC).", "ωB97X-D3(BJ) relaxations of an anion, with its vibrations, and its single points in four functionals and with spin–orbit coupling, in PySCF (37 atoms): 3,997 s on 32 vCPUs (AMD EPYC).", "ωB97X-D3(BJ) relaxations of a neutral species, with its vibrations, and its single points in four functionals and with spin–orbit coupling, and its ions at that structure, its Hartree–Fock orbitals and its dipole in small fields, in PySCF (19 atoms): 2,824 s on 8 vCPUs (Intel Xeon).", "ωB97X-D3(BJ) relaxations of a cation, with its vibrations, and its single points in four functionals and with spin–orbit coupling, in PySCF (19 atoms): 951 s on 8 vCPUs (AMD EPYC).", "ωB97X-D3(BJ) relaxations of an anion, with its vibrations, and its single points in four functionals and with spin–orbit coupling, in PySCF (19 atoms): 3,574 s on 8 vCPUs (AMD EPYC).", "ωB97X-D3(BJ) relaxations of a neutral species, with its vibrations, and its single points in four functionals and with spin–orbit coupling, in PySCF (18 atoms): 446 s on 8 vCPUs (AMD EPYC)."]}